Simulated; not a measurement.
{"formula": "BaTeSe", "space_group": "Imm2", "property": "orbital make-up of the electronic states", "method": {"name": "r²SCAN+rVV10, with Löwdin's projections of the states", "program": "our DFT code", "known_error": "In our tests on 61 crystals, our DFT code and VASP agreed within 0.05 eV on a centre and 1 point on a share nine times in ten, but another choice of orbitals often changes a share by 10 to 60% of itself, and typically moves a centre by 0.1 eV, or by 0.3 for an early metal's d and 0.7 for a metal's p."}, "notes": ["Our DFT code projects the states on free atoms' orbitals, made orthogonal by Löwdin's method, and our own script averages over energy, so counts and shares are approximate.", "A shell's centre is the mean energy of the middle 80% of its filled states, over all its element's atoms, and its marks are the means around their 10% and 90% points. Its count includes its share of the bonds, so a formally empty shell has one too.", "Energies are from the Fermi level, and states are counted down to −17 eV. A shell may have gaps between its marks, so its centre is a mean and needn't be a level. Weight in a distant band can pull a mark far out, and the centre too.", "Densities of states are of both spins, and are converged to about 5%, except beside narrow peaks and in dips. Those at the Fermi level are averaged over about 0.1 eV, so beside a steep edge they take in its tail.", "The rest of the states lies in shells that aren't named, such as most elements' outer s, or in no orbital, as between the atoms. Most metals' empty p shells aren't projected on, so their neighbours' counts and shares take in part of that weight.", "The empty d shell of Ba is projected on for the shares, and not for the counts.", "The d shell of Ba is wide enough to take in part of the neighbours' states, so its weight at the Fermi level can be too high.", "These states are calculated without spin–orbit coupling, which would split Ba 5p, Se 4p and Te 5p."], "values": {"filled_shells": {"Ba 5p": {"electrons_per_atom": 6.0, "centre_eV": -13.48, "lower_mark_eV": -13.9, "upper_mark_eV": -12.9}, "Te 5s": {"electrons_per_atom": 1.9, "centre_eV": -10.81, "lower_mark_eV": -13.6, "upper_mark_eV": -7.5}, "Te 5p": {"electrons_per_atom": 4.5, "centre_eV": -2.45, "lower_mark_eV": -5.8, "upper_mark_eV": -0.8}, "Se 4p": {"electrons_per_atom": 5.0, "centre_eV": -2.59, "lower_mark_eV": -5.2, "upper_mark_eV": -1.2}}, "states_at_the_fermi_level_per_eV_per_atom": 0.19, "mean_states_per_eV_per_atom_in_ranges_from_the_fermi_level": {"−1.5 to 0 eV": 0.54, "−0.3 to 0 eV": 0.22, "0 to 0.3 eV": 0.16, "0 to 1.5 eV": 0.11}, "shares_at_the_fermi_level_percent": {"Te 5p": 63, "Se 4p": 28, "Ba 5d": 3, "Te 5s": 2, "the rest": 4}, "states_at_the_fermi_level_per_eV_per_atom_of_its_element": {"Ba 5d": 0.02, "Te 5s": 0.009, "Te 5p": 0.37, "Se 4p": 0.16}}, "structure": {"cell": {"a": 4.401, "b": 5.504, "c": 17.458}, "sites": [["Ba", "2a", 0, 0, 0], ["Ba", "2a", 0, 0, 0.2821], ["Te", "2a", 0, 0, 0.4767], ["Te", "2a", 0, 0, 0.6512], ["Se", "2a", 0, 0, 0.8092], ["Se", "2b", 0, 0.5, 0.6439]], "relaxed_in": "r²SCAN+rVV10", "starting_structure": "a calculated one from the Alexandria database"}, "ground_state": {"method": "r²SCAN+rVV10", "program": "our DFT code", "energy_above_hull_meV_per_atom": 101, "magnetic_order": "none"}, "notes_on_the_results": {"notes": ["Within 1.5 eV of the Fermi level the density of states, per eV and atom and averaged over about 0.1 eV, is highest (1.33) at −1.35 eV. Within 1.5 eV of the Fermi level it is lowest (0.048) at +0.85 eV."]}, "run_times": {"this_property": ["Our DFT code, r²SCAN+rVV10 single point with density of states, 2 runs (6 atoms, 8×8×8 k-mesh, 15×15×15 k-mesh for the density of states): 69 to 78 s each on 16 vCPUs (AMD EPYC).", "Of these, the runs added for the analysis of the shells (methods run: r²SCAN+rVV10) used 18 vCPU-minutes.", "Of these, the runs added for the analysis of the Fermi level (methods run: r²SCAN+rVV10) used 21 vCPU-minutes.", "A calculation may also rest on runs that weren't added for it."]}}